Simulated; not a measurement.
{"material": "amorphous SiO₂/largely crystalline HfO₂ with an oxide layer of 75% Ti and 25% Mo", "family": "dipole layers between amorphous silica and largely crystalline hafnia", "design": {"dopant": "Ti", "codopant": "Mo", "share": 25}, "added_cations_1e14_per_cm2": {"Mo": 1.81, "Ti": 5.44}, "method": "Learned potentials made this structure. NEP89 quenched the two films, and PET-MAD relaxed them, and then, with every mass set to 25 u, melted the middle of the stack at 5000 K, held it at 3200 K for 4.5 ps, cooled it to 1400 K in 9 ps and then to 100 K, and relaxed it. r²SCAN at 500 eV (PAW, Γ point, dipole correction) then relaxed it for up to 12 steps, towards 0.12 eV/Å. Atoms tagged 0 stayed where the potentials put them, and those tagged 2 moved as one body. The undoped stacks' and crystalline oxides' values were calculated beforehand in the DFT code, with the same PAW files. A threshold shift is the vacuum step of a blank, which is the same stack with a layer of HfO₂, less this stack's.", "check_against_measurements": "This method missed its check: for six elements, differences between mean shifts were 0.32 V off, where 0.25 was allowed and predicting no change gives 0.44. That supports a large change's direction, and not its size. The other quantities are unchecked. No measured shift was compared for Mo. Measured with Ti alone, in other stacks: about +0.25 V for 1 nm of its oxide (Maeng et al., Applied Physics Letters 96, 082905, 2010).", "limits": "There is no silicon channel, gate metal or fixed charge, and the layer was put at the interface by hand. The potentials have no explicit long-range electrostatics. PET-MAD's energies favour large dipoles more than r²SCAN's do, so it probably exaggerates differences between layers. The slab's free faces can set its gap. The melt's height is fixed by an assumed volume for each oxide, which the added thickness mostly repeats.", "note": "This is one small glass. Its step scatters from glass to glass by 0.6 to 1.2 V, depending on the layer, so only the mean of many is a prediction. A state's shares are as the DFT code divides it among the atoms, and another division would give other shares.", "zero_of_the_shifts": "The blank only adds HfO₂ to HfO₂, which should shift nothing, yet its vacuum step lies 0.26 ± 0.05 V from that of the stack with no layer, for an unknown cause. So the zero of these shifts is unsure by about that much, and those from the blank were mostly more negative than the measured ones. This layer's mean shift is negative from the blank and positive from the stack with no layer, so the calculation doesn't show which way it moves a threshold.", "threshold_shift_of_all_cells_V": {"mean": -0.128, "standard_error": 0.061, "cells": 125, "mean_from_the_stack_with_no_layer": 0.131}, "r2SCAN": {"vacuum_step_hafnia_less_silica_eV": -1.114, "slab_gap_eV": 2.137, "highest_filled_state_shares": {"Si": 0.0, "O": 0.94, "Hf": 0.06, "Ti": 0.0, "Mo": 0.0}, "lowest_empty_state_shares": {"Si": 0.01, "O": 0.34, "Hf": 0.01, "Ti": 0.01, "Mo": 0.63}, "threshold_shift_V": -0.127, "largest_force_left_eV_per_angstrom": 0.096, "dopants": {"Mo": {"effective_coordination_number": 4.35, "oxygen_bond_angstrom": 1.813, "share_of_its_oxygens_on_Si": 0.25, "share_of_its_oxygens_on_Hf": 0.38}, "Ti": {"effective_coordination_number": 4.42, "oxygen_bond_angstrom": 1.872, "share_of_its_oxygens_on_Si": 0.36, "share_of_its_oxygens_on_Hf": 0.64}}, "Si_O_Si_bridges": 42, "oxygens_on_one_Si": 12, "O_O_bonds": 0}, "structure_from_the_learned_potentials": {"cell_angstrom": [10.5, 10.5, 29.0], "elements": "Si Si O O O O Si Si O Si Si Si O O Si O O O O O Si Si Si O Si Si O O Si Si O Si O O O O O Si Si O O O O O O O O O O O Si O Si O O O Si O O O Si O O O O O O O O Si Si O O O O O Hf Hf Hf O O O Hf O O O O O Hf O Hf O Hf O O O O Hf O O Hf O Hf Hf Hf O O Hf Hf O Hf O O O O O Hf O O O O O Hf Hf Hf O Hf O Hf O O O O O O Hf O O O O O Hf O Hf O O O Ti O O O O Ti O O Ti Ti O O O Mo O O Ti O Ti O O Mo O", "tags": "11101110100010000010101010011111000100001110011001001010010111100110010111211111121212222121212112221222111211222212111221212112221111222222112111111111111111111111111111", "positions_angstrom": [[2.878, 0.856, 13.97], [7.989, 1.259, 9.03], [2.413, 5.829, 9.443], [2.651, 1.291, 7.039], [5.791, 1.054, 18.195], [2.513, 4.721, 13.319], [2.443, 8.633, 12.384], [8.625, 1.405, 5.93], [7.162, 7.304, 12.404], [2.862, 2.906, 6.97], [1.826, 6.92, 8.322], [10.411, 3.842, 5.88], [0.877, 8.501, 11.967], [6.499, 3.457, 7.203], [7.624, 4.631, 7.247], [4.256, 3.054, 6.048], [7.015, 5.874, 6.423], [8.949, 10.359, 5.507], [8.819, 5.554, 16.744], [7.37, 8.236, 5.381], [9.98, 2.142, 11.55], [3.783, 0.12, 7.076], [3.522, 4.604, 9.61], [3.461, 9.398, 6.045], [7.341, 8.61, 11.475], [7.291, 8.768, 8.588], [8.755, 1.414, 7.573], [6.969, 3.646, 13.981], [7.218, 3.117, 12.453], [6.676, 4.112, 9.732], [8.804, 2.898, 12.319], [3.491, 5.938, 13.812], [2.096, 7.242, 5.176], [6.136, 8.044, 7.697], [7.091, 1.838, 5.443], [10.381, 2.547, 18.054], [9.135, 4.276, 6.792], [0.604, 6.722, 5.664], [6.324, 7.329, 6.234], [3.176, 3.6, 8.428], [4.471, 0.67, 14.274], [2.461, 9.954, 13.312], [6.981, 2.478, 9.474], [7.843, 4.937, 8.811], [9.776, 2.42, 5.298], [7.132, 8.006, 9.98], [1.558, 8.338, 9.01], [1.421, 3.504, 6.463], [3.222, 7.095, 7.499], [6.841, 4.228, 11.344], [3.409, 7.758, 6.021], [8.639, 8.682, 7.628], [6.296, 6.851, 13.668], [4.869, 7.239, 5.512], [3.28, 8.867, 10.984], [10.0, 7.893, 5.398], [8.78, 8.806, 5.98], [1.433, 0.034, 10.099], [7.026, 10.352, 8.835], [5.169, 4.746, 9.484], [2.236, 3.488, 12.236], [5.046, 5.851, 13.284], [2.634, 2.117, 12.992], [5.224, 0.85, 6.852], [3.758, 9.966, 8.538], [0.739, 3.214, 11.57], [3.235, 3.88, 11.027], [0.204, 5.249, 5.043], [0.657, 6.54, 7.281], [2.581, 9.489, 9.624], [5.748, 2.313, 6.331], [9.268, 1.403, 10.159], [0.939, 2.437, 20.345], [6.023, 5.79, 16.606], [7.913, 2.516, 23.952], [1.133, 7.739, 18.377], [7.26, 5.95, 18.336], [4.524, 4.251, 19.954], [4.856, 7.793, 19.849], [3.86, 9.403, 16.602], [0.633, 5.061, 18.126], [2.663, 6.02, 23.945], [10.283, 7.955, 19.866], [10.355, 2.519, 23.894], [7.471, 3.269, 16.639], [7.915, 6.014, 23.947], [2.656, 9.52, 23.949], [10.309, 7.771, 21.938], [9.06, 7.768, 23.524], [8.09, 9.129, 16.663], [6.473, 9.516, 22.424], [3.27, 0.856, 18.154], [9.06, 0.765, 23.526], [1.065, 9.585, 20.217], [7.586, 4.262, 22.135], [2.326, 1.076, 15.501], [8.87, 2.332, 20.138], [3.807, 0.767, 23.525], [5.059, 0.766, 21.94], [7.588, 0.763, 22.138], [2.428, 9.478, 18.294], [5.06, 7.765, 21.938], [3.807, 7.768, 23.522], [3.809, 4.268, 23.526], [10.212, 0.86, 19.603], [6.242, 9.419, 20.224], [1.205, 3.504, 15.969], [1.223, 6.02, 22.418], [7.599, 9.388, 18.629], [8.333, 4.463, 19.09], [6.473, 6.014, 22.423], [7.587, 7.767, 22.136], [5.059, 4.266, 21.941], [10.31, 0.767, 21.939], [9.085, 9.629, 19.958], [10.356, 6.02, 23.892], [4.502, 0.946, 16.451], [5.742, 4.119, 18.34], [6.137, 2.508, 20.314], [2.337, 7.771, 22.13], [2.338, 0.77, 22.133], [0.75, 0.112, 17.846], [6.472, 2.513, 22.425], [7.395, 2.516, 18.709], [1.22, 9.52, 22.419], [7.979, 10.332, 13.981], [4.575, 0.952, 19.824], [10.351, 9.52, 23.894], [1.224, 2.519, 22.421], [2.662, 2.52, 23.95], [0.782, 6.018, 20.293], [5.682, 8.028, 14.625], [8.534, 7.427, 18.925], [7.454, 6.091, 14.524], [5.098, 9.516, 23.892], [9.06, 4.264, 23.522], [5.104, 2.516, 23.898], [5.106, 6.02, 23.898], [7.908, 9.516, 23.957], [2.338, 4.269, 22.135], [6.159, 6.097, 20.135], [10.226, 3.918, 19.753], [10.31, 4.265, 21.936], [4.829, 7.656, 16.386], [3.539, 7.432, 18.16], [4.46, 2.982, 16.113], [6.417, 0.688, 15.685], [2.191, 6.179, 18.869], [6.39, 1.748, 12.444], [9.818, 1.149, 15.679], [2.923, 7.352, 13.246], [3.703, 6.005, 15.491], [0.696, 1.601, 16.632], [3.697, 9.494, 19.867], [10.494, 0.824, 12.342], [0.017, 9.908, 11.229], [8.18, 0.157, 15.776], [3.571, 2.604, 20.143], [6.048, 7.91, 18.082], [0.935, 6.235, 15.603], [7.842, 4.483, 15.376], [9.489, 4.097, 14.869], [6.218, 9.63, 12.07], [4.523, 4.543, 16.832], [3.469, 6.097, 20.255], [6.283, 0.269, 13.512], [3.237, 4.716, 18.153], [8.816, 9.265, 11.308], [0.198, 4.917, 16.327], [8.35, 0.764, 18.165]]}, "structure_after_r2SCAN": {"cell_angstrom": [10.5, 10.5, 29.0], "elements": "Si Si O O O O Si Si O Si Si Si O O Si O O O O O Si Si Si O Si Si O O Si Si O Si O O O O O Si Si O O O O O O O O O O O Si O Si O O O Si O O O Si O O O O O O O O Si Si O O O O O Hf Hf Hf O O O Hf O O O O O Hf O Hf O Hf O O O O Hf O O Hf O Hf Hf Hf O O Hf Hf O Hf O O O O O Hf O O O O O Hf Hf Hf O Hf O Hf O O O O O O Hf O O O O O Hf O Hf O O O Ti O O O O Ti O O Ti Ti O O O Mo O O Ti O Ti O O Mo O", "tags": "11101110100010000010101010011111000100001110011001001010010111100110010111211111121212222121212112221222111211222212111221212112221111222222112111111111111111111111111111", "positions_angstrom": [[3.017, 0.859, 13.875], [7.999, 1.264, 9.029], [2.421, 5.832, 9.435], [2.651, 1.291, 7.039], [5.978, 1.02, 18.034], [2.624, 4.722, 13.252], [2.484, 8.631, 12.353], [8.625, 1.405, 5.93], [7.346, 7.311, 12.353], [2.862, 2.906, 6.97], [1.826, 6.92, 8.322], [10.411, 3.842, 5.88], [0.904, 8.521, 11.98], [6.499, 3.457, 7.203], [7.624, 4.631, 7.247], [4.256, 3.054, 6.048], [7.015, 5.874, 6.423], [8.949, 10.359, 5.507], [8.974, 5.57, 16.58], [7.37, 8.236, 5.381], [10.05, 2.189, 11.475], [3.783, 0.12, 7.076], [3.556, 4.628, 9.573], [3.461, 9.398, 6.045], [7.425, 8.607, 11.411], [7.291, 8.768, 8.588], [8.755, 1.414, 7.573], [7.063, 3.607, 13.919], [7.303, 3.133, 12.378], [6.676, 4.118, 9.708], [8.897, 3.018, 12.202], [3.603, 5.946, 13.715], [2.096, 7.242, 5.176], [6.136, 8.044, 7.697], [7.091, 1.838, 5.443], [10.548, 2.592, 17.875], [9.135, 4.276, 6.792], [0.604, 6.722, 5.664], [6.324, 7.329, 6.234], [3.176, 3.6, 8.428], [4.612, 0.666, 14.144], [2.539, 9.959, 13.261], [6.988, 2.482, 9.462], [7.843, 4.937, 8.811], [9.776, 2.42, 5.298], [7.173, 7.961, 9.95], [1.557, 8.344, 8.996], [1.421, 3.504, 6.463], [3.222, 7.095, 7.499], [6.825, 4.247, 11.316], [3.409, 7.758, 6.021], [8.639, 8.682, 7.628], [6.422, 6.842, 13.566], [4.869, 7.239, 5.512], [3.303, 8.837, 10.946], [10.0, 7.893, 5.398], [8.78, 8.806, 5.98], [1.466, 0.043, 10.094], [7.026, 10.352, 8.835], [5.193, 4.781, 9.416], [2.33, 3.49, 12.175], [5.146, 5.891, 13.143], [2.743, 2.112, 12.902], [5.224, 0.85, 6.852], [3.758, 9.966, 8.538], [0.842, 3.224, 11.499], [3.337, 3.884, 10.984], [0.204, 5.249, 5.043], [0.657, 6.54, 7.281], [2.592, 9.48, 9.609], [5.748, 2.313, 6.331], [9.308, 1.45, 10.115], [1.102, 2.461, 20.162], [6.165, 5.813, 16.486], [8.073, 2.53, 23.774], [1.303, 7.762, 18.203], [7.434, 5.978, 18.18], [4.676, 4.272, 19.786], [5.017, 7.811, 19.684], [4.033, 9.424, 16.457], [0.792, 5.096, 17.926], [2.824, 6.034, 23.767], [10.442, 7.974, 19.69], [10.515, 2.532, 23.717], [7.665, 3.253, 16.516], [8.076, 6.028, 23.769], [2.817, 9.533, 23.771], [10.469, 7.785, 21.76], [9.22, 7.781, 23.346], [8.287, 9.128, 16.509], [6.633, 9.529, 22.246], [3.441, 0.886, 18.006], [9.221, 0.778, 23.349], [1.236, 9.602, 20.041], [7.746, 4.276, 21.957], [2.495, 1.086, 15.407], [9.043, 2.356, 19.962], [3.967, 0.781, 23.347], [5.219, 0.78, 21.762], [7.748, 0.777, 21.96], [2.594, 9.508, 18.134], [5.22, 7.779, 21.76], [3.967, 7.782, 23.344], [3.97, 4.282, 23.348], [10.385, 0.88, 19.441], [6.412, 9.428, 20.066], [1.378, 3.523, 15.803], [1.384, 6.034, 22.24], [7.762, 9.429, 18.47], [8.496, 4.481, 18.917], [6.634, 6.028, 22.245], [7.747, 7.781, 21.958], [5.219, 4.28, 21.764], [10.471, 0.781, 21.761], [9.258, 9.649, 19.783], [10.516, 6.033, 23.714], [4.682, 0.95, 16.315], [5.886, 4.093, 18.171], [6.3, 2.509, 20.141], [2.497, 7.785, 21.952], [2.498, 0.784, 21.955], [0.922, 0.149, 17.692], [6.632, 2.527, 22.247], [7.565, 2.527, 18.545], [1.381, 9.534, 22.241], [8.146, 10.278, 13.824], [4.746, 0.969, 19.664], [10.511, 9.534, 23.716], [1.384, 2.533, 22.243], [2.822, 2.533, 23.772], [0.938, 6.032, 20.11], [5.829, 8.03, 14.514], [8.696, 7.444, 18.77], [7.568, 6.045, 14.397], [5.258, 9.529, 23.714], [9.22, 4.278, 23.344], [5.264, 2.529, 23.72], [5.266, 6.033, 23.72], [8.069, 9.53, 23.779], [2.498, 4.283, 21.957], [6.311, 6.102, 19.956], [10.391, 3.944, 19.568], [10.47, 4.279, 21.758], [4.975, 7.661, 16.267], [3.704, 7.441, 18.001], [4.634, 2.97, 15.949], [6.599, 0.678, 15.512], [2.343, 6.192, 18.694], [6.567, 1.715, 12.328], [9.983, 1.169, 15.513], [2.988, 7.353, 13.196], [3.855, 6.003, 15.375], [0.851, 1.636, 16.478], [3.869, 9.506, 19.692], [10.521, 0.878, 12.305], [0.069, 9.934, 11.228], [8.368, 0.141, 15.604], [3.742, 2.623, 19.98], [6.217, 7.953, 17.922], [1.074, 6.239, 15.381], [8.013, 4.469, 15.252], [9.648, 4.093, 14.693], [6.283, 9.598, 12.002], [4.684, 4.53, 16.68], [3.614, 6.115, 20.093], [6.431, 0.261, 13.414], [3.392, 4.729, 17.986], [8.861, 9.313, 11.175], [0.351, 4.929, 16.129], [8.532, 0.784, 17.994]]}, "run_times": ["melt and quench of 2 cells with the learned potential PET-MAD, 64 runs (170 atoms): 2,052 to 5,872 s each on 4 vCPUs (AMD EPYC, Intel Xeon).", "r²SCAN relaxation, 127 runs (170 atoms): 117 to 719 s each on 16 vCPUs (AMD EPYC, Intel Xeon).", "HSE06 single point, 4 runs (170 atoms): 478 to 1,026 s each on 16 vCPUs (AMD EPYC, Intel Xeon)."]}